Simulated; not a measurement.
{"formula": "CaTiTeO6", "space_group": "P312", "property": "point defect", "of": {"defect": "N on O's site"}, "method": {"name": "HSE06 supercell at one k-point, with the atoms held where r²SCAN left them after a search in PBEsol, and corrected for its size", "program": "VASP 6.6.1, with our DFT code for the band gap and the permittivities, and pydefect 0.10.1 for the correction"}, "notes": ["Charges from +1 to −1 were calculated, in a supercell of 72 atoms whose images lie 10.0 Å apart. There, at one mean-value k-point, away from Γ, VASP relaxed eleven defect structures with PBEsol, and then, with r²SCAN, the best at each charge that the defect held. A relaxation stops, often at its first step in the second functional, once it is predicted to gain under 4 meV more in the first or 8 meV in the second, and that gain is counted. One that runs out of steps may have up to 50 meV left. The size correction (after Kumagai and Oba) uses a static permittivity of 9.3 to 15.8 by axis.", "VASP then ran HSE06 on three of the defect's structures and on the perfect cell, with the atoms held. Those are the states that were stable in r²SCAN or might become so, and the hybrid hasn't tested any other charge. The valence-band top is the perfect cell's highest level, moved by r²SCAN's step from its k-point to the true top, and the gap of 4.3 eV is HSE06's by our DFT code. These values leave out spin–orbit coupling, which hardly changes the ground state's gap.", "Each charge's spin was chosen at a k-point that splits degenerate levels, and in PBEsol unless another came close there, so a higher one may be the true one. Only the nearest neighbours are listed, so longer bonds may be left out.", "In such a compound of Ti, HSE06's gap may be too wide as well as too narrow, and the levels' depths err with it.", "The remaining notes are on the crystal's structure and ground state.", "In a wide-gap oxide of Ti, V, Nb, Ta, Mo or W, the gap in r²SCAN is typically 0 to 15% below the measured edge of absorption, by our tests."], "structure": {"cell": {"a": 5.16, "c": 5.007}, "sites": [["Ca", "1a", 0, 0, 0], ["Ti", "1d", "1/3", "2/3", 0.5], ["Te", "1f", "2/3", "1/3", 0.5], ["O", "6l", 0.3758, 0.0061, 0.7131]], "relaxed_in": "r²SCAN", "starting_structure": "a calculated one, made by putting other elements into a structure from the Materials Project or the Crystallography Open Database and relaxing it with the learned potential PET-OMat"}, "values": {"host_band_gap_eV": 4.29, "stable_charges": [1, 0, -1], "transition_levels": [{"charges": "+1/0", "above_valence_band_eV": 1.37, "below_conduction_band_eV": 2.93}, {"charges": "0/-1", "above_valence_band_eV": 2.55, "below_conduction_band_eV": 1.74}]}, "ground_state": {"method": "r²SCAN", "program": "our DFT code", "energy_above_hull_meV_per_atom": 0, "magnetic_order": "none"}, "notes_on_the_results": {"notes": ["As the Fermi level rises through the gap, the defect's charge goes from +1 to 0, then −1. (+1/0) lies 1.37 eV above the valence-band top and 2.93 eV below the conduction-band bottom. (0/−1) lies 2.55 eV above the valence-band top and 1.74 eV below the conduction-band bottom.", "Counting from the valence-band top, the study from r²SCAN's energies, in the same gap, has (+1/0) at 1.35 eV; (0/−1) at 2.56 eV.", "At a charge of −1, it has 1 Ti at 1.87 Å, 1 Te at 1.92 Å and 1 Ca at 2.37 Å, where O had 1 Te at 1.93 Å, 1 Ti at 1.97 Å and 1 Ca at 2.40 Å. At a charge of 0, with one unpaired electron and 81% of the atoms' spin on one N, it has 1 Te at 2.00 Å, 1 Ti at 2.08 Å and 1 Ca at 2.45 Å, where O had 1 Te at 1.93 Å, 1 Ti at 1.97 Å and 1 Ca at 2.40 Å. At a charge of +1, with two unpaired electrons and 79% of the atoms' spin on one N, it has 1 Te at 2.05 Å, 1 Ti at 2.25 Å, 1 O at 2.42 Å and 1 Ca at 2.61 Å, where O had 1 Te at 1.93 Å, 1 Ti at 1.97 Å, 1 Ca at 2.40 Å and 1 O at 2.51 Å."], "on_the_method": {"known_error": "Only two deep acceptors' levels were checked, which were 0.06 and 0.13 eV deeper than measured."}}, "run_times": {"this_property": ["Our DFT code, r²SCAN single point (9 atoms, 96 k-points): 6 s on 4 vCPUs (AMD EPYC).", "Our DFT code, HSE06 single point with band energies (9 atoms, 4×4×4 k-mesh, bands at 2 k-points): 20 s on 16 vCPUs (AMD EPYC).", "Our DFT code, r²SCAN single point with band energies (9 atoms, 6×6×6 k-mesh, bands at 4 k-points): 8 s on 4 vCPUs (AMD EPYC).", "Our DFT code, r²SCAN DFPT Γ-point phonons, permittivity and Born charges with their ground state (9 atoms, 96 k-points, further k-points of its own for the field's response): 18 s on 16 vCPUs (AMD EPYC).", "pydefect, finite-size charge corrections, 12 runs: 2 to 3 s each on 4 vCPUs, summing to 28 s.", "Its runs, timed or not, include those on the perfect crystal, and the semilocal search for the defect's structures."]}}